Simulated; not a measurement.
{"formula": "Mn15Si26", "space_group": "Fddd", "property": "a calculation that gave no result", "of": "a U for most anions' p and metals' d shells, and the gap", "method": {"name": "ACBN0, starting from the crystal as relaxed in r²SCAN", "program": "The DFT code for the ground state", "in_general": "ACBN0 gives most anions' p shells and most metals' filled or filling d shells a U, from their Hartree–Fock energy, self-consistently in PBEsol without spin–orbit coupling. Its orbitals aren't orthogonalised, which can change gaps by 1 eV. A magnet starts from its ground state's order, and its orbitals' states aren't searched. On 67 crystals, four magnetic, our tests missed measured gaps by 0.5 eV on average, and by up to 2.4. Our own scripts read the gaps from them."}, "notes": ["Its times may leave out other runs that it had begun."], "structure": {"origin_choice": 2, "cell": {"a": 7.686, "b": 7.747, "c": 64.468}, "sites": [["Mn", "8a", 0.125, 0.125, 0.125], ["Mn", "16g", 0.125, 0.125, 0.058], ["Mn", "16g", 0.125, 0.125, 0.2578], ["Mn", "16g", 0.125, 0.125, 0.3252], ["Mn", "16g", 0.125, 0.125, 0.3899], ["Mn", "16g", 0.125, 0.125, 0.4595], ["Mn", "16g", 0.125, 0.125, 0.5236], ["Mn", "16g", 0.125, 0.125, 0.5927], ["Si", "16f", 0.125, 0.4634, 0.125], ["Si", "32h", 0.042, 0.3704, 0.0089], ["Si", "32h", 0.0473, 0.3605, 0.2771], ["Si", "32h", 0.0581, 0.3469, 0.546], ["Si", "32h", 0.0768, 0.3273, 0.8166], ["Si", "32h", 0.0973, 0.3048, 0.0876], ["Si", "32h", 0.114, 0.2926, 0.3564]], "relaxed_in": "r²SCAN", "starting_structure": "a measured one from the Crystallography Open Database"}, "notes_on_the_results": {"notes": ["For this cell Octopus would need more memory than a run is given here."]}}